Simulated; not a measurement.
{"formula": "C14H16N2OS", "space_group": "P2_1", "property": "effective masses", "method": {"name": "r²SCAN+rVV10 without spin–orbit coupling or phonons, as the bare bands' conductivity masses, averaged over each edge's carriers at 300 K", "program": "The DFT code and BoltzTraP2 26.3.1"}, "notes": ["A carrier's mass is the harmonic mean over directions.", "The distance to the next band is the least at one k-point, among the states within 0.1 eV of the edge.", "A density-of-states mass gives the effective density of states at 300 K, and can lie under the conductivity mass where a band isn't parabolic.", "Values are capped at 50 mₑ. A heavier mass is only rough, and the interpolation's noise can make it far too light.", "Coordinates of k are in the reciprocal axes of the conventional cell.", "The remaining notes are on the crystal's structure and ground state.", "In a crystal of molecules, the gap in r²SCAN+rVV10 was typically 35 to 45% narrower than by G₀W₀ in our tests."], "caution": "Some of these results are doubtful; see the notes after them.", "values": {"electron_mass_mₑ": 23, "electron_masses_by_direction_mₑ": {"along b": 8.2, "at 13° from the normal to the ab plane": "over 50", "at 13° from a": "over 50"}, "electron_density_of_states_mass_mₑ": 14, "effective_density_of_conduction_states_at_300_K_per_cm3": 1.3e+21, "conduction_bottom_at": "Γ", "distance_to_the_next_conduction_band_eV": 0.0, "hole_mass_mₑ": 16, "hole_masses_by_direction_mₑ": {"along b": 5.7, "at 15° from c": "over 50", "at 15° from the normal to the bc plane": "over 50"}, "hole_density_of_states_mass_mₑ": 11, "effective_density_of_valence_states_at_300_K_per_cm3": 9.6e+20, "valence_top_at": "zone-boundary point k = (0.5, 0, 0)", "distance_to_the_next_valence_band_eV": 0.01}, "structure": {"cell": {"a": 8.761, "b": 7.547, "c": 10.435, "beta": 110.31}, "sites": [["C", "2a", 0.0019, 0, 0.2086], ["C", "2a", 0.0313, 0.6713, 0.8416], ["C", "2a", 0.0271, 0.452, 0.6732], ["C", "2a", 0.0936, 0.7963, 0.7745], ["C", "2a", 0.0908, 0.5754, 0.6063], ["C", "2a", 0.1319, 0.9792, 0.8344], ["C", "2a", 0.1235, 0.7474, 0.6568], ["C", "2a", 0.2651, 0.5923, 0.2099], ["C", "2a", 0.281, 0.9813, 0.9636], ["C", "2a", 0.3317, 0.1641, 0.0254], ["C", "2a", 0.3225, 0.1848, 0.5834], ["C", "2a", 0.3716, 0.2371, 0.4782], ["C", "2a", 0.4148, 0.6437, 0.3149], ["C", "2a", 0.4731, 0.15, 0.1603], ["H", "2a", -0.0079, 0.2085, 0.0668], ["H", "2a", -0.0021, 0.3188, 0.6334], ["H", "2a", 0.0501, 0.904, 0.1554], ["H", "2a", 0.1147, 0.538, 0.5145], ["H", "2a", 0.147, 0.0723, 0.7593], ["H", "2a", 0.174, 0.8438, 0.6054], ["H", "2a", 0.197, 0.1831, 0.5776], ["H", "2a", 0.2283, 0.2294, 0.0415], ["H", "2a", 0.2675, 0.5664, 0.1078], ["H", "2a", 0.2577, 0.8939, 0.0388], ["H", "2a", 0.2968, 0.2823, 0.3779], ["H", "2a", 0.3651, 0.2459, 0.9524], ["H", "2a", 0.3809, 0.9214, 0.9387], ["H", "2a", 0.4406, 0.0658, 0.2323], ["H", "2a", 0.4199, 0.5907, 0.8539], ["H", "2a", 0.5095, 0.2794, 0.2082], ["O", "2a", 0.0011, 0.5414, 0.125], ["N", "2a", 0.135, 0.578, 0.2394], ["N", "2a", 0.4423, 0.1327, 0.6998], ["S", "2a", 0.4218, 0.7222, 0.4733]], "relaxed_in": "r²SCAN+rVV10", "starting_structure": "a measured one from the Crystallography Open Database"}, "ground_state": {"method": "r²SCAN+rVV10", "program": "dft", "energy_above_hull_meV_per_atom": 235, "magnetic_order": "none"}, "notes_on_the_results": {"notes": ["Electrons, whose edge lies at Γ: 8.20 mₑ along b, 210 at 13° from the normal to the ab plane and 770 at 13° from a, with a harmonic mean of 23.4. Their density-of-states mass, with all bands and valleys, is 13.6 mₑ. At the edge's own wavevector, the next band lies 0.23 eV higher. Among the states within 0.1 eV of the edge, that vertical distance falls to zero.", "The valence band comes within 0.02 eV of its top at Γ too.", "Holes, whose edge lies at the zone-boundary point k = (0.5, 0, 0): 5.68 mₑ along b, 140 at 15° from c and 290 at 15° from the normal to the bc plane, with a harmonic mean of 16.1. Their band comes within 0.02 eV of that edge at Γ, where the gap counts as direct. Their density-of-states mass, with all bands and valleys, is 11.3 mₑ. At the edge's own wavevector, the next band lies 0.23 eV lower. Among the states within 0.1 eV of the edge, that vertical distance falls to about 0.01 eV.", "HSE06 puts a band edge in another valley, so the masses may differ from these.", "The remaining notes are on the crystal's structure and ground state.", "Its volume ends 8% smaller than in the measured structure from which it began. The calculation leaves out thermal and zero-point expansion."], "on_the_method": {"known_error": "We have no test on crystals of molecules or on bands as narrow as its electrons' and holes', whose masses depend strongly on the functional, and whose real carriers often hop as small polarons."}}, "run_times": {"this_property": ["r²SCAN+rVV10 single point with band energies, 5 runs (68 atoms, 18 k-points): from 22 s (bands at 32 k-points) to 2.6 min (bands at 320 k-points) on 16 vCPUs, summing to 7.6 min.", "BoltzTraP2, band interpolation and Boltzmann transport (68 atoms, 4 bands, 213 irreducible k-points): 4 s on 4 vCPUs (AMD EPYC).", "Together these used 2.0 vCPU-hours."]}}